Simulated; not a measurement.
{"material": "amorphous Co₅₇P₂₅Ta₁₈", "nominal_atomic_percent": {"Co": 57.0, "P": 25.0, "Ta": 18.0}, "how_its_cells_were_made": "The learned potential PET-OMat-S 1.0 cooled 4 melts of about 100 atoms (starting temperature 1800 to 2300 K) at 20 to 26 K/ps, with its pressure corrected to DFT's, to 45% of their starting temperature, and then to 300 K in a few ps. VASP, in r²SCAN at one k-point, with collinear spin from a ferromagnetic start, then relaxed each glass's atoms and volume at 0 K. So fast a quench leaves more disorder than a real glass has, and the composition may really crystallise or unmix.", "cell": "Number 2 of 4. One cell's values scatter about the glass's.", "atoms_in_the_cell": {"Co": 57, "P": 25, "Ta": 18}, "structure": {"method": "A learned potential's quench, relaxed in r²SCAN by VASP.", "cubic_cell_side_angstrom": 10.591, "positions_angstrom": {"Co": [[3.54, 10.16, 9.53], [5.82, 8.86, 2.2], [4.83, 7.21, 4.04], [1.88, 4.1, 7.58], [7.5, 1.66, 7.78], [8.13, 9.2, 9.65], [4.56, 6.71, 1.64], [2.71, 4.99, 5.3], [8.74, 2.11, 2.29], [4.49, 6.24, 9.84], [7.78, 7.42, 8.17], [1.91, 6.73, 7.17], [9.38, 0.13, 8.54], [0.76, 5.76, 3.84], [7.4, 5.28, 6.86], [5.84, 7.31, 6.33], [9.9, 3.96, 7.14], [9.26, 5.3, 5.1], [4.03, 8.16, 7.9], [4.17, 2.5, 2.03], [1.47, 3.87, 10.07], [2.64, 1.67, 8.08], [4.28, 9.21, 5.52], [8.37, 5.7, 1.09], [2.27, 7.74, 9.56], [7.22, 1.11, 4.06], [6.37, 2.8, 10.02], [1.92, 9.05, 6.73], [1.2, 10.34, 9.34], [7.25, 6.45, 4.61], [8.16, 7.79, 2.68], [9.02, 10.32, 2.92], [2.56, 8.11, 1.58], [1.66, 10.13, 2.35], [10.03, 3.59, 3.65], [2.79, 0.73, 5.69], [0.39, 5.75, 8.67], [10.51, 2.99, 0.96], [9.46, 7.95, 0.59], [0.1, 7.64, 5.6], [4.76, 0.48, 3.64], [4.13, 5.44, 7.43], [8.68, 1.96, 10.17], [3.2, 4.7, 0.86], [8.86, 9.19, 6.55], [3.95, 10.34, 1.43], [5.81, 9.86, 10.46], [7.47, 4.36, 3.12], [5.8, 3.44, 7.5], [9.68, 1.28, 6.44], [0.47, 1.49, 2.82], [3.71, 2.77, 4.5], [2.32, 7.88, 4.3], [7.04, 5.18, 9.48], [9.48, 4.29, 9.8], [5.21, 1.17, 8.59], [4.11, 4.81, 3.14]], "P": [[0.89, 8.73, 0.3], [7.81, 9.44, 1.27], [5.85, 6.54, 8.3], [3.89, 10.39, 7.38], [4.56, 1.38, 0.08], [7.25, 0.56, 9.57], [8.05, 3.56, 0.87], [2.51, 5.62, 9.22], [0.63, 5.37, 6.1], [9.36, 5.85, 2.99], [9.09, 6.47, 9.65], [9.46, 1.47, 4.27], [2.5, 1.22, 3.53], [2.52, 6.2, 2.59], [9.1, 8.78, 4.43], [8.03, 3.64, 8.25], [6.42, 6.39, 2.65], [7.71, 0.36, 6.11], [3.68, 3.31, 6.65], [3.69, 7.04, 5.91], [0.92, 0.36, 7.2], [5.82, 2.78, 3.6], [3.86, 9.09, 3.28], [4.19, 8.32, 0.07], [8.56, 7.05, 6.26]], "Ta": [[0.23, 8.05, 2.75], [6.61, 9.2, 4.56], [6.33, 9.5, 7.71], [0.63, 10.18, 4.77], [10.46, 8.31, 8.38], [5.42, 1.39, 5.97], [6.68, 7.39, 0.17], [10.05, 0.2, 0.61], [5.68, 4.47, 1.11], [7.96, 3.16, 5.56], [0.18, 2.25, 8.78], [2.08, 1.58, 0.51], [6.56, 1.09, 1.64], [0.63, 5.91, 0.75], [5.47, 4.76, 5.25], [1.1, 2.66, 5.56], [1.83, 3.67, 2.73], [4.01, 3.5, 9.37]]}}, "density": {"method": "The volume that VASP's r²SCAN gave after the learned potential's quench.", "known_error": "Against 31 measured amorphous metals it was 3% high on average, and its root-mean-square error in a change was 9%.", "g_per_cm3": 10.3}}